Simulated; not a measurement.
{"formula": "Sc5In2Al", "space_group": "I4/mmm", "property": "magnetic ground state among collinear orders", "method": {"name": "r²SCAN", "program": "dft", "known_error": "On metals with no moment on V to Ni or in an f shell in our tests, it told rightly whether a magnet has a net moment or is an antiferromagnet in 4 of 7, gave moments to 7 of 18 that have no magnetic order, and made weak magnets' moments several times too large. Its competing phases and elements may have used any of our builds. Put on one zero, their energies agreed within 0.13 meV per atom in nine of ten, but about one magnetic run in fifty ended in another state."}, "notes": ["The moments are spins alone, and a site's is that within a sphere whose radius is about 0.4 of its atom's shortest bond.", "A label such as Sc1 counts that element's sites, in the structure's order.", "The polarisation is averaged over about 0.1 eV.", "r²SCAN can give a metal moments that are too large, or that the real one lacks, and can choose the wrong order."], "caution": "Some of these results are doubtful; see the notes after them.", "structure": {"cell": {"a": 4.596, "c": 16.846}, "sites": [["Sc", "2a", 0, 0, 0], ["Sc", "8g", 0, 0.5, 0.1265], ["In", "4e", 0, 0, 0.2486], ["Al", "2b", 0, 0, 0.5]], "relaxed_in": "r²SCAN", "starting_structure": "a calculated one from the Alexandria database"}, "values": {"magnetic_order": "ferromagnetic", "kind_of_order_is_decided_in_this_method": false, "net_moment_μB_per_formula_unit": 3.45, "magnetisation_T": 0.23, "site_moments_μB": {"Sc1": 0.7, "Sc2": 0.42, "Al": -0.06}, "spin_polarisation_at_fermi_level_percent": 30, "list_of_orders": [{"order": "spins opposed in none of the Sc1–Sc2 pairs at 3.13 Å, all of the Sc2–Sc2 pairs at 4.21 Å and none of the Sc1–Sc1 pairs at 4.58 Å", "energy_meV_per_magnetic_atom": -1.3}, {"order": "parallel spins", "energy_meV_per_magnetic_atom": 0}, {"order": "spins opposed in half of the Sc1–Sc2 pairs at 3.13 Å, all of the Sc2–Sc2 pairs at 4.21 Å and none of the Sc1–Sc1 pairs at 4.58 Å", "energy_meV_per_magnetic_atom": 14.8}]}, "ground_state": {"method": "r²SCAN", "program": "dft", "energy_above_hull_meV_per_atom": 84}, "notes_on_the_results": {"notes": ["By their coarse meshes of k-points, the list's energies can be several meV off.", "The magnetic order is undecided, since the lowest states are too close to rank with confidence. One of them has opposed spins and no net moment, and the values are for another.", "No state is clearly lower than this one, of those found from 15 collinear starts. The list's distances and energies, per Sc, are from rougher runs with fewer k-points, on the structure relaxed from parallel spins. With the full k-points, and relaxed only where that promised a gain, the best other state lies 0.3 meV per Sc lower. That is so slight that parallel spins are shown by convention. The list leaves out further states, from +30 up."]}}